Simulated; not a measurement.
{"formula": "Mg2Cd2TeSe3", "space_group": "C2", "property": "Pockels effect", "method": {"name": "r²SCAN perturbation theory for χ⁽²⁾, the Raman tensors and the Born charges, and r²SCAN+rVV10 finite displacements for the vibrations at Γ, in a clamped cell at 0 K and at low optical frequency", "program": "The DFT code, with our own scripts for combining those by Veithen, Gonze and Ghosez's formula", "known_error": "In our tests on ten bulk crystals with gaps over 1.5 eV in r²SCAN, a main entry was typically 16% from the measured one and 0.6 to 1.3 times it, but three or four times off against films of AlN and GaN, and other entries were rougher."}, "notes": ["r is in Voigt's notation, with x along a, y along b and z normal to both. Symmetry gives the entries that aren't listed, and all change sign in the inverted crystal.", "Each largest value is over all polarisations of the light and directions of the field. The field's sense, which isn't given, is the one that makes r positive, and its parts' signs follow that.", "A field E changes the refractive index n by −n³rE/2.", "The electrons' and the ions' parts are given for the six largest entries only.", "The values leave out spin–orbit coupling.", "The remaining notes are on the crystal's structure and ground state.", "The gap in r²SCAN+rVV10 is typically 20 to 30% too narrow, by our tests.", "With spin–orbit coupling a gap in r²SCAN+rVV10 is usually too narrow, so it needn't be nearer the real one than the gap without."], "structure": {"cell": {"a": 13.672, "b": 6.128, "c": 6.129, "beta": 116.44}, "sites": [["Mg", "4c", 0.132, 0, 0.3975], ["Cd", "4c", 0.128, 0.4753, 0.8691], ["Te", "2a", 0, 0.7496, 0], ["Se", "2b", 0, 0.2245, 0.5], ["Se", "4c", 0.25, 0.2359, 0.2595]], "relaxed_in": "r²SCAN+rVV10", "starting_structure": "a calculated one from the Open Quantum Materials Database"}, "values": {"largest_r_pm_per_V": 3.05, "largest_n3r_pm_per_V": 38.3, "largest_n3r_over_the_permittivity_along_the_field_pm_per_V": 4.63, "of_the_largest_r": {"light_polarised": "at θ = 73° from z and φ = 141° from x", "field": "at θ = 82° from z and φ = 149° from x", "electrons_part_pm_per_V": 2.45, "ions_part_pm_per_V": 0.59, "clamped_permittivity_along_the_field": 8.27, "vibrations_that_give_most": [{"frequency_cm-1": 65, "part_pm_per_V": 0.41, "kinetic_energy": "35% on Cd, 26% on Te, 26% on Se and 13% on Mg"}, {"frequency_cm-1": 81, "part_pm_per_V": 0.25, "kinetic_energy": "39% on Se, 30% on Te, 16% on Cd and 16% on Mg"}]}, "r_pm_per_V": {"r61": -2.24, "r43": 2.11, "r32": 2.09, "r12": -2.09, "r41": 1.63, "r52": 1.37, "r63": 1.28, "r22": -0.03}, "electrons_parts_pm_per_V": {"r61": -1.8, "r43": 1.85, "r32": 1.85, "r12": -1.8, "r41": 1.16, "r52": 1.16}, "ions_parts_pm_per_V": {"r61": -0.44, "r43": 0.26, "r32": 0.25, "r12": -0.29, "r41": 0.46, "r52": 0.21}, "refractive_indices_for_light_polarised": {"at θ = 63° from z and φ = 180° from x": 2.325, "along b": 2.326, "at θ = 27° from z and φ = 0° from x": 2.329}}, "ground_state": {"method": "r²SCAN+rVV10", "program": "dft", "energy_above_hull_meV_per_atom": 49, "magnetic_order": "none"}, "notes_on_the_results": {"notes": ["The electrons' response keeps r²SCAN's own gap, which is about 2.0 eV on its k-mesh, though a mesh can miss the band edges. The cell is clamped, as above its acoustic resonances, so the part that a piezoelectric strain adds is left out.", "The product n³r is largest for about the same light and field as r.", "The ratio of n³r to the clamped permittivity along the field is largest for about the same light and field as r."]}, "run_times": {"this_property": ["r²SCAN DFPT Raman tensors and χ⁽²⁾ with their ground state (8 atoms, 4×4×4 k-mesh, 8×8×8 k-mesh for the density and further k-points of its own for the field's response): 7.9 min on 16 vCPUs (AMD EPYC).", "r²SCAN+rVV10 finite-difference Γ-point phonons with their ground state (8 atoms, 72 k-points): 73 s on 16 vCPUs (AMD EPYC).", "r²SCAN DFPT permittivity and Born charges with their ground state (8 atoms, 72 k-points, 7×7×7 k-mesh for the density and further k-points of its own for the field's response): 96 s on 16 vCPUs (Intel Xeon).", "Together these used 2.9 vCPU-hours."]}}